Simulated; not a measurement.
{"formula": "Al2SiO5", "space_group": "Pnnm", "property": "band gap's change with temperature", "method": {"name": "the non-adiabatic theory of Allen, Heine and Cardona, with r²SCAN's electrons and harmonic phonons from displaced atoms in a supercell, and a learned potential's thermal expansion", "program": "VASP 6.6.1, with our DFT code for the Born charges, the electronic permittivity and the expansion's effect on the gap; UPET 0.3.1 for the learned potentials; phonopy 4.13.0 to test the phonons; and our own scripts for the force constants, the longest polar waves, Fröhlich's estimate and the expansion", "known_error": "In our tests on tetrahedral group IV, III–V and II–VI semiconductors, 12 slopes near 300 K were typically 12% off measurement, mostly too gentle, and 15 zero-point shifts 40% off (most against the values in Miglio et al., arXiv:2011.12765), mostly too large in size, but other crystals may err far more: in LiH the method missed nearly all of the gap's measured fall from 0 to 300 K."}, "notes": ["Each shift, and each change of the cell, is from the static crystal, whose atoms are at rest. A band edge's shift is positive upward in energy. The edges' wave vectors are the ground state's, and a real or warm crystal may order its valleys otherwise. Excitons, spin–orbit coupling and the phonons' anharmonicity are left out.", "The thermal expansion is by the quasi-harmonic approximation to first order, in the learned potential PET-OMAD, on a structure that the potential relaxed and DFT didn't. Its strains are put on the cell that is given, and DFT gives their effect on the gap.", "Such potentials' expansions are typically 10 to 20% off measurement, and sometimes far more, and they often err on which axis expands more.", "The phonons were calculated in one supercell, of 64 atoms and with one wave vector for its electrons, and interpolated to a mesh of 10×10×14, with a correction for longer polar waves.", "A broadening of the levels by 20 meV leaves the polar phonons' part of the slope unsure by about 20%, and usually too steep.", "Fröhlich's binding, αħω, is what the field of the polar phonons alone would give a carrier at its band edge, and is only for comparison. Its mass is the square of the mean of √m over directions and over the edge's bands, a polar phonon's energy from the edge.", "The gap at 300 K is the ground state's gap plus the shift, so it has that gap's error.", "The remaining notes are on the crystal's structure and ground state.", "The gap in r²SCAN is typically 20 to 30% too narrow, by our tests."], "caution": "Some of these results are doubtful; see the notes after them.", "values": {"slope_at_300_K_meV_per_K": -0.75, "zero_point_shift_meV": -848, "shift_at_300_K_meV": -943, "change_from_0_to_300_K_meV": -95, "band_gap_at_300_K_in_r²SCAN_eV": 4.73, "by_vibrations_at_a_fixed_lattice": {"slope_at_300_K_meV_per_K": -0.69, "zero_point_shift_meV": -811, "shift_at_300_K_meV": -897}, "by_thermal_expansion": {"slope_at_300_K_meV_per_K": -0.06, "zero_point_shift_meV": -38, "shift_at_300_K_meV": -45}, "valence_edge_at_a_fixed_lattice": {"at": "Γ", "slope_at_300_K_meV_per_K": 0.44, "zero_point_shift_meV": 555, "shift_at_300_K_meV": 608}, "conduction_edge_at_a_fixed_lattice": {"at": "Γ", "slope_at_300_K_meV_per_K": -0.25, "zero_point_shift_meV": -255, "shift_at_300_K_meV": -289}, "frohlich_coupling": {"hole": 5.5, "electron": 1.9}, "frohlich_binding_meV": {"hole": 531, "electron": 183}, "frohlich_mass_m_e": {"hole": 4.1, "electron": 0.47}, "mean_electronic_permittivity": 2.7, "mean_static_permittivity": 6.9, "mean_polar_phonon_meV": 96, "mean_phonon_meV": 66, "rms_displacement_along_one_axis_pm": {"O": {"0 K": 5.1, "300 K": 6.9}, "Al": {"0 K": 4.3, "300 K": 6.1}, "Si": {"0 K": 3.8, "300 K": 5.4}}, "volume_change_in_a_learned_potential_percent": {"0 K": 0.91, "300 K": 1.14}, "axes_change_at_300_K_in_a_learned_potential_percent": {"a": 0.49, "b": 0.38, "c": 0.26}}, "measured": ["Measured: band gap 9.2 eV (andalusite, 300 K, normal-incidence specular reflectance).", "Measured: static permittivity 8.28 (measured on mineral powder).", "Measured: static permittivity 6.9 (andalusite, 298 K)."], "structure": {"cell": {"a": 7.791, "b": 7.897, "c": 5.558}, "sites": [["Al", "4e", 0, 0, 0.2418], ["Al", "4g", 0.1297, 0.3612, 0], ["Si", "4g", 0.2462, 0.7484, 0], ["O", "4g", 0.0773, 0.1371, 0], ["O", "4g", 0.1029, 0.5999, 0], ["O", "4g", 0.4247, 0.6376, 0], ["O", "8h", 0.2298, 0.8666, 0.2396]], "relaxed_in": "r²SCAN", "starting_structure": "a measured one from the Crystallography Open Database"}, "ground_state": {"method": "r²SCAN", "program": "our DFT code", "energy_above_hull_meV_per_atom": 0, "band_gap_eV": 5.67, "magnetic_order": "none"}, "notes_on_the_results": {"notes": ["A second learned potential, PET-MAD, gives its own expansion, likewise of a structure that it relaxed, which moves the gap by −39 meV at 0 K and −49 meV at 300 K, with a slope of −0.069 meV/K.", "Halving that mesh moves the shifts at 0 and 300 K by 11 and 9 meV, and the slope by 0.01 meV/K.", "A hole couples so strongly that it may well trap itself, which this theory leaves out.", "In VASP's runs for the vibrations, the gap between the wave vectors of the ground state's edges is 5.66 eV before any shift."]}, "run_times": {"this_property": ["Our DFT code, r²SCAN single point (32 atoms, 24 k-points): 11 s on 4 vCPUs (AMD EPYC).", "Our DFT code, r²SCAN single point, 7 runs (32 atoms, 120 k-points): 9 to 16 s each on 16 vCPUs, summing to 83 s.", "Our DFT code, r²SCAN DFPT permittivity and Born charges with their ground state (32 atoms, 24 k-points, further k-points of its own for the field's response): 13 s on 16 vCPUs (AMD EPYC).", "The learned potential PET-OMAD, relaxation, and quasi-harmonic phonons in supercells (32-atom unit cell): 4.9 min on 16 vCPUs (AMD EPYC).", "Our DFT code, r²SCAN single point with band energies, 7 runs (32 atoms, 24 k-points): from 10 s to 12 s (both of those: bands at 46 k-points) on 16 vCPUs (AMD EPYC), summing to 77 s.", "Our DFT code, r²SCAN single point with band energies, 3 runs (32 atoms, 24 k-points): from 7 s (bands at 5 k-points) to 15 s (bands at 10 k-points) on 4 vCPUs (AMD EPYC), summing to 30 s.", "The learned potential PET-MAD, relaxation, and quasi-harmonic phonons in supercells (32-atom unit cell): 5.2 min on 16 vCPUs (AMD EPYC)."]}}